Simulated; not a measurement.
{"formula": "YZr2F11", "space_group": "Ibam", "property": "band gap", "method": {"name": "HSE06, without phonons or spin–orbit coupling, but for the values that name the coupling", "program": "dft"}, "notes": ["HSE06's band edges were sought on its k-mesh, at points where the ground state's bands lie at or near their edges, and where its own levels pointed to a narrower gap. So a place that symmetry doesn't fix is usually taken from those bands, and is only rough.", "Coordinates of k are in the reciprocal axes of the conventional cell."], "values": {"band_gap_eV": 8.2, "gap_type": "indirect", "valence_top_at": "near k = (0.67, 0, 0)", "conduction_bottom_at": "Γ", "least_direct_gap_eV": 8.25, "least_direct_gap_at": "zone-boundary point k = (0, 0, 1)", "band_gap_with_spin_orbit_eV": 8.2}, "structure": {"cell": {"a": 7.747, "b": 9.923, "c": 10.594}, "sites": [["Y", "4a", 0, 0, 0.25], ["Zr", "8j", 0.1369, 0.3184, 0], ["F", "4d", 0.5, 0, 0], ["F", "8j", 0.1286, 0.7174, 0], ["F", "16k", 0.101, 0.1804, 0.14], ["F", "16k", 0.2286, 0.0752, 0.3671]], "relaxed_in": "r²SCAN", "starting_structure": "a calculated one from the Alexandria database"}, "ground_state": {"method": "r²SCAN", "program": "dft", "energy_above_hull_meV_per_atom": 9, "band_gap_eV": 6.63, "magnetic_order": "none"}, "notes_on_the_results": {"notes": ["Spin–orbit coupling doesn't change the gap in r²SCAN on this structure, and so is taken not to change HSE06's."], "on_the_method": {"known_error": "In our tests on 19 halides to which it gave over 6 eV, HSE06 was 2 eV narrower than the measured gap on average."}}, "run_times": {"this_property": ["HSE06 single point with band energies (28 atoms, 16 k-points, bands at 6 k-points): 30 s on 16 vCPUs (AMD EPYC).", "r²SCAN+SOC single point with band energies (28 atoms, 3×3×3 k-mesh, with a search for the band edges over many further k-points): 12 s on 16 vCPUs (AMD EPYC).", "Together these used 11 vCPU-minutes.", "Of these, the runs added for a study of the band edges with spin–orbit coupling (methods run: r²SCAN+SOC) used 3.2 vCPU-minutes.", "A calculation may also rest on runs that weren't added for it."]}}